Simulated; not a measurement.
{"formula": "Y3RhPd2Sn3", "space_group": "P-62m", "property": "optical response and colour of a metal", "method": {"name": "r²SCAN", "program": "dft", "known_error": "In our tests on 21 metals, its reflectance near 633 nm missed the measured one by 4 percentage points in the median, but by 19 to 28 in copper, TiN and AuAl₂, and in an earlier test by 38 in VN."}, "notes": ["The spectrum is that of independent particles, without local fields or spin–orbit coupling. The free electrons' damping isn't calculated, but taken as 0.1 eV. The transitions between bands are smeared by 0.1 eV, and their lifetimes, which would smooth peaks and dips, are left out.", "A reflectance is a flat surface's at normal incidence, and the colour is that of its mirror reflection in daylight. They and ε are means over polarisations. The film is free-standing and has that mean ε, and the sunlight is AM1.5G. The sphere is far smaller than the wavelength, and a value for a range is a mean over photon energy. The dip is the lowest clear local minimum from 390 to 750 nm, and its place is only rough.", "The lowest plasmon is taken as the first energy at which ε₁ rises through zero with an ε₂ under 2, or under 5 if that zero is sharp. The strongest peak of energy loss can lie far higher. Over 8 eV ε₁ often grazes zero, so the plasmon can be many eV wide, and another zero could have counted. Its energy hasn't been tested against measurement."], "values": {"unscreened_plasma_energy_of_free_electrons_eV": 3.22, "least_unscreened_plasma_energy_over_polarisations_eV": 2.17, "polarisation_of_plasmon_and_onset": "along c", "lowest_plasmon_eV": 14.41, "interband_onset_eV": null, "reflectance_percent": {"450 nm": 47, "550 nm": 46, "633 nm": 46, "650 nm": 47}, "permittivity_at_633_nm": {"ε1": 8.8, "ε2": 18}, "dip_in_reflectance": {"wavelength_nm": 520, "reflectance_percent": 44}, "interband_ε2": {"0.5 eV": 9.2, "0.75 eV": 6.9, "1 eV": 5.7, "1.25 eV": 23, "1.5 eV": 25, "2 eV": 19, "3 eV": 18, "5 eV": 7.7}, "colour_CIELAB": {"L*": 74, "a*": 2, "b*": -1, "C*": 3}, "sunlight_absorbed_by_an_opaque_piece_percent": 50, "daylight_through_a_10_nm_film_percent": 26, "width_of_hyperbolic_range_eV": 0.14, "absorption_of_a_small_sphere_in_water_um2_per_um3": {"400 to 700 nm": 12, "700 to 1350 nm": 3.9}, "mean_interband_ε2_from_800_to_2500_nm": 14}, "structure": {"cell": {"a": 7.63, "c": 3.819}, "sites": [["Y", "3f", 0.4016, 0, 0], ["Rh", "1a", 0, 0, 0], ["Pd", "2d", "1/3", "2/3", 0.5], ["Sn", "3g", 0.7407, 0, 0.5]], "relaxed_in": "r²SCAN", "starting_structure": "a calculated one from the Open Quantum Materials Database"}, "ground_state": {"method": "r²SCAN", "program": "dft", "energy_above_hull_meV_per_atom": 0, "magnetic_order": "none"}, "notes_on_the_results": {"notes": ["The free electrons' plasma energy is 3.22 eV (2.2 across c and 4.6 along c). The plasmon is given for light polarised along c, where the crystal conducts best. That polarisation's ε₁ first rises through zero at 0.93 eV, but with an ε₂ of 8.4 that is too damped to count as a plasmon. The lowest zero that is sharp, or has little loss, is the plasmon at 14.41 eV.", "Up to 8 eV, the mean ε₂ of the transitions between bands has local peaks of 26 at 1.4 eV and 19 at 3.1 eV. For light polarised along c, the ε₂ of the transitions between bands is already over 1 at 0.3 eV, the lowest energy that is looked at, so no onset is given. A clear window, in which it stays under 1 just above the plasmon, is looked for only where the plasmon lies under 5 eV.", "At 633 nm, by axis, ε is 11 + 22i across c and 4.5 + 11i along c. Depending on the polarisation, it reflects 50% across c and 39% along c, a contrast of 11 points.", "The absorption of a small sphere of it in water has no strong, clear peak between 0.5 and 5 eV, but rises to 70 μm² per μm³ by 5 eV. The sphere's plasmon needs ε₁ near −3.5 and a small ε₂.", "From 0.67 eV to 0.81 eV the crystal is hyperbolic: ε₁ is negative for one polarisation and positive for another, and in both larger in size than ε₂. The loss matters least at 0.74 eV, where ε is 13 + 8.7i across c and −17 + 11i along c. Its lower end is set by the positive ε₁, and just beyond it ε is 10 + 10i across c. Its upper end is set by the negative ε₁, and just beyond it ε is −9.3 + 9.9i along c."]}, "run_times": {"this_property": ["r²SCAN single point with independent-particle optics (9 atoms, 396 k-points, 151 bands, k·p interpolation between the k-points): 99 s on 4 vCPUs (AMD EPYC)."]}}